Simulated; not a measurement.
{"formula": "YTa4C4", "space_group": "I4/m", "property": "electric field gradients and quadrupole couplings", "method": {"name": "r²SCAN", "program": "dft", "known_error": "In our tests on 74 crystals, 83 quadrupole couplings of various elements lay typically 10% from the measured ones, and within 25% four times in five, though small ones can be far off."}, "notes": ["The gradients are for atoms at rest. Vzz is the tensor's principal value of largest size. A coupling is the size of eQVzz/h, for the isotope's tabulated quadrupole moment Q (Stone, IAEA, INDC(NDS)-0833, 2021).", "Spin–orbit coupling is left out, which can move the gradients at and beside Ta. In our tests it moved some heavy elements' by next to nothing, and Bi's in Bi₂Se₃ by over half."], "caution": "Some of these results are doubtful; see the notes after them.", "structure": {"cell": {"a": 7.324, "c": 4.415}, "sites": [["Y", "2a", 0, 0, 0], ["Ta", "8h", 0.1772, 0.3838, 0], ["C", "8h", 0.1034, 0.6876, 0]], "relaxed_in": "r²SCAN", "starting_structure": "a guess, made by putting other elements into another crystal's structure, and relaxing or resizing it with learned potentials"}, "values": {"sites": {"Y": {"Vzz_1e21_V_per_m2": 13.6, "asymmetry": 0.0}, "Ta": {"Vzz_1e21_V_per_m2": 18.0, "asymmetry": 0.63, "Vzz_axis": "at right angles to c (towards a neighbouring C)", "isotope": "181Ta", "quadrupole_coupling_size_MHz": 1383, "highest_NQR_line_MHz": 284}, "C": {"Vzz_1e21_V_per_m2": -0.41, "asymmetry": 0.52}}}, "ground_state": {"method": "r²SCAN", "program": "dft", "energy_above_hull_meV_per_atom": 0, "magnetic_order": "none"}, "notes_on_the_results": {"notes": ["By Löwdin's projections, Ta's d orbitals hold 3.78 electrons, and dxy + dx²−y² − (dxz + dyz)/2 − dz² is −0.05, with z along the axis of Vzz. These counts move charge from anions to cations, so they compare only between sites with like neighbours, and to about 0.03 electron. A positive imbalance makes Vzz more positive, but uneven p orbitals, which aren't counted, often outweigh it.", "At Y and C, a coarser mesh of k-points may change the gradient by up to a quarter, or by 0.04 × 10²¹ V/m² where it is small."]}, "run_times": {"this_property": ["r²SCAN single point with electric field gradients, 2 runs (9 atoms): 4 s (1,440 k-points) and 8 s (4,000 k-points) on 16 vCPUs (AMD EPYC).", "r²SCAN single point (9 atoms, 768 k-points): 10 s on 4 vCPUs (AMD EPYC).", "Together these used 3.9 vCPU-minutes."]}}